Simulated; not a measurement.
{"formula": "Nb4Fe3Si5", "space_group": "Amm2", "property": "electric field gradients and quadrupole couplings", "method": {"name": "r²SCAN", "program": "dft", "known_error": "In our tests on 74 crystals, none a known magnet or with a U, 83 quadrupole couplings lay typically 10% from the measured ones, but small ones can be far off, and in four salts with nearly degenerate d orbitals Fe's Mössbauer splittings were mostly 1.6 to 3 times too large."}, "notes": ["The gradients are for atoms at rest. Vzz is the tensor's principal value of largest size. A coupling is the size of eQVzz/h, for the isotope's tabulated quadrupole moment Q (Stone, IAEA, INDC(NDS)-0833, 2021). A site's number counts its element's sites in the structure's order.", "The gradients are those of the magnetic state, whose order, uneven filling of the orbitals or slight distortion can give a site a gradient or an asymmetry that the structure's symmetry forbids. Where it makes a site's atoms differ, the largest is given. An NQR line leaves out the hyperfine field of that order, which would split it.", "The remaining notes are on the crystal's structure and ground state.", "r²SCAN puts the magnetic metals Cr, Fe and Co too low in energy beside many of their compounds, so one that has been made can seem unstable, most of all where that element is among its competing phases.", "r²SCAN can give a metal moments that are too large, or that the real one lacks, and can choose the wrong order."], "caution": "Some of these results are doubtful; see the notes after them.", "structure": {"cell": {"a": 7.651, "b": 4.963, "c": 8.429}, "sites": [["Nb", "4c", 0.1862, 0, 0], ["Nb", "4c", 0.3192, 0, 0.3347], ["Fe", "2a", 0, 0, 0.5027], ["Fe", "4c", 0.2539, 0, 0.6699], ["Si", "2b", 0.5, 0, 0.8368], ["Si", "4d", 0, 0.2467, 0.2536], ["Si", "4e", 0.5, 0.2466, 0.0841]], "relaxed_in": "r²SCAN", "starting_structure": "a calculated one from the Alexandria database"}, "values": {"sites": {"Nb1": {"Vzz_1e21_V_per_m2": 1.44, "asymmetry": 0.89, "Vzz_axis": "towards a neighbouring Nb", "isotope": "93Nb", "quadrupole_coupling_size_MHz": 11.1, "highest_NQR_line_MHz": 1.73}, "Nb2": {"Vzz_1e21_V_per_m2": -5.36, "asymmetry": 0.39, "Vzz_axis": "towards a neighbouring Fe", "isotope": "93Nb", "quadrupole_coupling_size_MHz": 41.4, "highest_NQR_line_MHz": 6.82}, "Fe1": {"Vzz_1e21_V_per_m2": -4.34, "asymmetry": 0.42}, "Fe2": {"Vzz_1e21_V_per_m2": 3.29, "asymmetry": 0.89}, "Si1": {"Vzz_1e21_V_per_m2": -3.95, "asymmetry": 0.24}, "Si2": {"Vzz_1e21_V_per_m2": 3.08, "asymmetry": 0.17}, "Si3": {"Vzz_1e21_V_per_m2": -3.67, "asymmetry": 0.13}}}, "ground_state": {"method": "r²SCAN", "program": "dft", "energy_above_hull_meV_per_atom": 46, "magnetic_order": "antiferromagnetic"}, "notes_on_the_results": {"notes": ["By Löwdin's projections, Nb1's d orbitals hold 4.48 electrons, and dxy + dx²−y² − (dxz + dyz)/2 − dz² is +0.03, with z along the axis of Vzz; Nb2's d orbitals hold 4.50 electrons, and dxy + dx²−y² − (dxz + dyz)/2 − dz² is −0.20, with z along the axis of Vzz. These counts move charge from anions to cations, so they compare only between sites with like neighbours, and to about 0.03 electron. A positive imbalance makes Vzz more positive, but uneven p orbitals, which aren't counted, often outweigh it.", "At Fe1, Fe2, Si1, Si2 and Si3, a coarser mesh of k-points may change the gradient by up to a quarter, or by 0.04 × 10²¹ V/m² where it is small.", "Where the asymmetry is near 1, Vzz's sign and axis say little."]}, "run_times": {"this_property": ["r²SCAN single point with electric field gradients, 2 runs (24 atoms, spin-polarised): 1.9 min (300 k-points) and 5.4 min (600 k-points) on 16 vCPUs (Intel Xeon).", "r²SCAN single point (24 atoms, 300 k-points, spin-polarised): 2.4 min on 16 vCPUs (Intel Xeon).", "Together these used 2.6 vCPU-hours."]}}